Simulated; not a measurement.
{"formula": "Mg6CoIn2", "space_group": "P-62m", "property": "orbital make-up of the electronic states", "method": {"name": "r²SCAN, with Löwdin's projections of the states", "program": "our DFT code", "known_error": "In our tests on 61 crystals, our DFT code and VASP agreed within 0.05 eV on a centre and 1 point on a share nine times in ten, but another choice of orbitals often changes a share by 10 to 60% of itself, and typically moves a centre by 0.1 eV, or by 0.3 for an early metal's d and 0.7 for a metal's p."}, "notes": ["Our DFT code projects the states on free atoms' orbitals, made orthogonal by Löwdin's method, and our own script averages over energy, so counts and shares are approximate.", "A shell's centre is the mean energy of the middle 80% of its filled states, over all its element's atoms, and its marks are the means around their 10% and 90% points. Its count includes its share of the bonds, so a formally empty shell has one too.", "Energies are from the Fermi level, and states are counted down to −12 eV, or −17 for In 5s and In 5p. A shell may have gaps between its marks, so its centre is a mean and needn't be a level. Weight in a distant band can pull a mark far out, and the centre too.", "Densities of states are of both spins, and are converged to about 5%, except beside narrow peaks and in dips. Those at the Fermi level are averaged over about 0.1 eV, so beside a steep edge they take in its tail.", "The rest of the states lies in shells that aren't named, such as most elements' outer s, or in no orbital, as between the atoms. Most metals' empty p shells aren't projected on, so their neighbours' counts and shares take in part of that weight.", "These states are calculated without spin–orbit coupling, which would split In 5p.", "The remaining notes are on the crystal's structure and ground state.", "r²SCAN puts the magnetic metals Cr, Fe and Co too low in energy beside many of their compounds, so one that has been made can seem unstable, most of all where that element is among its competing phases.", "r²SCAN can give a metal moments that are too large, or that the real one lacks, and can choose the wrong order."], "values": {"filled_shells": {"Co 3d": {"electrons_per_atom": 8.2, "centre_eV": -1.45, "lower_mark_eV": -2.5, "upper_mark_eV": -0.4}, "In 5s": {"electrons_per_atom": 1.6, "centre_eV": -5.52, "lower_mark_eV": -8.0, "upper_mark_eV": -1.6}, "In 5p": {"electrons_per_atom": 3.3, "centre_eV": -2.59, "lower_mark_eV": -5.7, "upper_mark_eV": -0.5}}, "states_at_the_fermi_level_per_eV_per_atom": 0.38, "mean_states_per_eV_per_atom_in_ranges_from_the_fermi_level": {"−1.5 to 0 eV": 0.66, "−0.3 to 0 eV": 0.46, "0 to 0.3 eV": 0.39, "0 to 1.5 eV": 0.37}, "shares_at_the_fermi_level_percent": {"In 5p": 36, "Co 3d": 25, "In 5s": 3, "the rest": 35}, "states_at_the_fermi_level_per_eV_per_atom_of_its_element": {"Co 3d": 0.86, "In 5s": 0.055, "In 5p": 0.61}}, "structure": {"cell": {"a": 8.095, "c": 3.281}, "sites": [["Mg", "3f", 0.3577, 0, 0], ["Mg", "3g", 0.7451, 0, 0.5], ["Co", "1a", 0, 0, 0], ["In", "2d", "1/3", "2/3", 0.5]], "relaxed_in": "r²SCAN", "starting_structure": "a guess, made by putting other elements into a known structure and scaling its cell"}, "ground_state": {"method": "r²SCAN", "program": "our DFT code", "energy_above_hull_meV_per_atom": 74, "magnetic_order": "antiferromagnetic"}, "notes_on_the_results": {"notes": ["Within 1.5 eV of the Fermi level the density of states, per eV and atom and averaged over about 0.1 eV, is highest (0.90) at −0.70 eV. It stays above half of that from −2.88 to −0.18 eV, which reaches beyond those 1.5 eV. Within 1.5 eV of the Fermi level it is lowest (0.29) at +0.85 eV."]}, "run_times": {"this_property": ["Our DFT code, r²SCAN single point with density of states (18 atoms, 6×6×6 k-mesh, 11×11×11 k-mesh for the density of states, spin-polarised): 2.5 min on 16 vCPUs (AMD EPYC)."]}}